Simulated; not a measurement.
{"fragment": "Ir(CH2CHCH2)(CO)", "formula": "IrC4H5O", "face": "Ir(211)", "about": "Part of a network of reactions for the thermal atomic layer deposition of Ir on itself. The slab was cut from the crystal at rev-vdW-DF2's lattice (a = 3.859 Å), and is 8.5 Å thick, with its lowest 50% of atoms held. It has (111) terraces three atoms wide, between (100) steps. In rev-vdW-DF2's tests of this slab with Cl, CO and an adatom, a finer k-mesh than the energies' moved an energy of adsorption by up to 0.008 eV (0.4%), a wider cell (where the site was the same) by 0.009 eV (0.5%), and more held layers by 0.02 eV (1.2%), where the percentages are of those energies' mean size.", "method": "Plane-wave PAW DFT. rev-vdW-DF2 made the structures and vibrations, from starts that learned potentials proposed, and r²SCAN+rVV10, optB88-vdW and RPBE are single points on those structures. optB88-vdW is close kin to rev-vdW-DF2, so their agreement shows little, and RPBE has no dispersion, so it binds large fragments too weakly. A star marks what is adsorbed. Each fragment is alone in its cell on a clean face, where a film that grows is crowded and rough. Energies are electronic, with no zero-point energy unless they say so. The slab is Ir72, with its lowest 36 atoms held, in a cell of 1.09 nm² by 25 Å, with a dipole correction. Its k-mesh is 2×2 shifted for structures and 3×3 shifted for energies, which are extrapolated from a Gaussian smearing of 0.2 eV. Each energy had a search for lower electronic states. rev-vdW-DF2's also tested for a magnet, and the other methods have spin only where it found one. Free molecules and solids were relaxed in rev-vdW-DF2 too, in cells and meshes of their own, and each method has one cutoff for them and the slab. Atoms count as bonded within 1.22 times the sum of their covalent radii plus 0.1 Å, and hollows of different stacking aren't told apart. Wavenumbers are with the slab held still, so by the reduced mass the stretch of a bond to one of its atoms is too low, by up to about half where that atom is much the lighter.", "search": "The learned potential PET-MAD relaxed 64 starts, which were made by docking it at random sites. It then tried 32 changes to the lowest. Another learned potential relaxed 96 more starts. DFT relaxed 6 of the proposed structures. Its state came from none of those searches' starts, but from a second search or a saddle's descent.", "known_errors": ["Against 9 binding energies of H, O and small molecules on Ru, Rh and Ir, derived from measurements, the mean absolute error was 0.33 eV (29% of the mean size) in rev-vdW-DF2, 0.49 (43%) in r²SCAN+rVV10, 0.33 (29%) in optB88-vdW and 0.29 (25%) in RPBE. In rev-vdW-DF2, all of them were too strong. RPBE's error is mostly that of NH₃ and two alkanes, which it binds too weakly or not at all. In rev-vdW-DF2, 7 differences between them of over 0.2 eV (0.61 on average) were 25% off, and 100% had the right sign. So rev-vdW-DF2 missed our pass mark (0.2 eV and 25%, with differences under 50% off and 85% right in sign). Trends between faces are barely tested. No measured case had a halogen, a precursor or a large ligand, or was on Mo or a compound.", "In all 26 whole reactions that were checked against tabulated enthalpies (of metal halides, carbonyls and RuO₄), all four methods put the way from the gaseous precursor to the film too far uphill, by a mean 1.6 to 1.9 eV a molecule (47% to 57% of the mean size). Their spread doesn't show this error, and how it's shared among the steps is unknown.", "A random 75 early fragments were searched again, about three times as hard and from another seed. In rev-vdW-DF2 that found a state over 0.1 eV lower (3% of a mean formation energy) in 6 of them, by at most 0.8 eV. The larger ones among them had had about 50 to 65 starts on PET-MAD, where later ones have 112."], "first_starts_that_became_something_else_on_PET-MAD": {"Ir(CO)* + CH2CHCH2*": 1}, "formation_energy_eV": {"reaction": "Ir(solid) + 4 CH4(g) + H2O(g) → Ir(CH2CHCH2)(CO)* + 6.5 H2(g)", "rev-vdW-DF2": 2.05, "r²SCAN+rVV10": 2.25, "optB88-vdW": 1.97, "RPBE": 3.43, "range": "1.46 eV, 60% of their mean size (0.28 eV without RPBE)", "signs": "agree"}, "in_rev-vdW-DF2": {"bonded": "Ir to 5 Ir; C to 1 Ir (×2)", "bonds_to_the_slab_Å": {"Ir1–Ir(s)": [2.67, 2.69, 2.71, 2.73, 2.78], "C2–Ir(s)": [2.1], "C5–Ir(s)": [2.18]}, "own_bonds_Å": {"C2–C5": 1.48, "Ir1–C7": 2.14, "C5–C7": 1.48, "Ir1–C10": 1.85, "C10–O11": 1.16}, "bader_charge_e": -0.04, "bader_charges_e": {"Ir1": 0.27, "C2": -0.13, "C5": -0.09, "C7": -0.1, "C10": 0.94, "O11": -1.11}, "work_function_eV": {"clean": 5.53, "with_it": 5.09}, "d_band_centre_of_the_bonded_atoms_when_clean_eV": -2.07, "largest_move_of_a_slab_atom_Å": 0.1, "wavenumbers_cm-1": "50 61 76 86 98 104 128 179 339 388 433 472 499 512 547 625 679 855 903 977 999 1052 1109 1163 1296 1371 1388 1967 2918 2921 2942 3003 3021", "poses_and_their_eV_above_it_on_the_structures_mesh": [["Ir to 5 Ir; C to 1 Ir (×2)", 0.0], ["Ir to 5 Ir; C to 1 Ir", 0.16], ["Ir to 5 Ir; C to 1 Ir (×2)", 0.29], ["Ir to 5 Ir; C to 1 Ir (×2)", 0.45]], "structure_Å": "Ir1 0.00 0.00 0.90; C2 1.82 -3.49 1.94; H3 2.75 -2.91 2.03; H4 1.85 -4.39 2.58; C5 0.58 -2.69 2.09; H6 -0.24 -3.24 2.56; C7 0.66 -1.27 2.49; H8 1.69 -0.90 2.61; H9 0.06 -1.05 3.39; C10 -0.68 1.20 2.13; O11 -1.12 1.96 2.89; Ir(s) -1.01 0.91 -1.42; Ir(s) 1.15 -0.85 -1.36; Ir(s) 1.45 1.72 -0.64; Ir(s) -2.42 -0.85 0.03; Ir(s) -0.32 -2.64 0.10; Ir(s) 1.75 -4.37 0.04"}, "run_times": ["a search for a fragment's poses with the learned potential PET-MAD (83 atoms): 511 s on 16 vCPUs (AMD EPYC).", "relaxations with a learned potential, and not DFT (83 atoms): 21 s on one shared H100.", "rev-vdW-DF2 relaxation of a slab, 7 runs (72 to 83 atoms): 37 to 856 s each on 16 vCPUs (AMD EPYC, Intel Xeon).", "rev-vdW-DF2 single point on a slab, with a search for lower electronic states, 3 runs (72 to 83 atoms): 23 to 478 s each on 16 vCPUs (AMD EPYC, Intel Xeon).", "r²SCAN+rVV10 single point on a slab, with a search for lower electronic states, 2 runs (72 to 83 atoms): 120 to 269 s each on 16 vCPUs (AMD EPYC).", "optB88-vdW single point on a slab, with a search for lower electronic states, 2 runs (72 to 83 atoms): 48 to 83 s each on 16 vCPUs (AMD EPYC, Intel Xeon).", "RPBE single point on a slab, with a search for lower electronic states, 2 runs (72 to 83 atoms): 37 to 177 s each on 16 vCPUs (AMD EPYC, Intel Xeon).", "rev-vdW-DF2 force constants of an adsorbate by finite differences in the DFT code, 2 runs (83 atoms): 1,041 to 1,980 s each on 16 vCPUs (Intel Xeon)."]}